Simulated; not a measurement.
{"formula": "ZrI2Br", "space_group": "Ama2", "property": "magnetic ground state among collinear orders", "method": {"name": "r²SCAN+rVV10", "program": "dft", "known_error": "On oxides and halides that come out as metals without a U in our tests, it told rightly whether a magnet has a net moment or is an antiferromagnet in 25 of 44, and gave moments to 32 of 38 that have no magnetic order. Its competing phases and elements may have used any of our builds. Put on one zero, their energies agreed within 0.13 meV per atom in nine of ten, but about one magnetic run in fifty ended in another state."}, "notes": ["The moments are spins alone, and a site's is that within a sphere whose radius is about 0.4 of its atom's shortest bond.", "The values leave out spin–orbit coupling.", "Without a U, r²SCAN+rVV10 can turn an insulating oxide or halide with moments into a metal.", "r²SCAN+rVV10 can give a metal moments that are too large, or that the real one lacks, and can choose the wrong order."], "caution": "Some of these results are doubtful; see the notes after them.", "values": {"magnetic_order": "antiferromagnetic", "kind_of_order_is_decided_in_this_method": false, "net_moment_μB_per_formula_unit": 0.0, "site_moments_μB": {"Zr": [0.14, -0.14]}, "list_of_orders": [{"order": "the ground state's order (spins opposed in all of the Zr–Zr pairs at 3.20 Å and all at 7.16 Å)", "energy_meV_per_magnetic_atom": -7.4}, {"order": "spins opposed in all of the Zr–Zr pairs at 3.20 Å and none at 7.16 Å", "energy_meV_per_magnetic_atom": -6.8}, {"order": "parallel spins", "energy_meV_per_magnetic_atom": 0}, {"order": "no moments", "energy_meV_per_magnetic_atom": 3.0}]}, "structure": {"cell": {"a": 6.42, "b": 7.265, "c": 12.362}, "sites": [["Zr", "4a", 0, 0, 0], ["I", "4b", 0.25, 0.1701, 0.1676], ["I", "4b", 0.25, 0.1663, 0.4945], ["Br", "4b", 0.25, 0.1436, 0.844]], "relaxed_in": "r²SCAN+rVV10", "starting_structure": "a calculated one from the Open Quantum Materials Database"}, "ground_state": {"method": "r²SCAN+rVV10", "program": "dft", "energy_above_hull_meV_per_atom": 10}, "notes_on_the_results": {"notes": ["By their coarse meshes of k-points, the list's energies can be several meV off.", "The magnetic order is undecided, since the lowest states are too close to rank with confidence. The values are for one of them. Spins are opposed in all of the Zr–Zr pairs at 3.21 Å. The spins form alternating (101) layers, 2.8 Å apart.", "This is the lowest state found from ten collinear starts. The list's distances and energies, per Zr, are from rougher runs with fewer k-points, on the structure relaxed from parallel spins. With the two compared states relaxed and with the full k-points, this state lies 3.4 meV per Zr below the state without moments."]}}